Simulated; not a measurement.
{"formula": "YPSe3S", "space_group": "P-1", "property": "point defect", "of": {"defect": "S vacancy"}, "method": {"name": "DD-RSH-CAM supercell at one k-point, with the atoms held where r²SCAN+rVV10 left them after a search in PBEsol, and corrected for its size", "program": "VASP 6.6.1, with our DFT code for the band gap and the permittivities, and pydefect 0.10.1 for the correction", "known_error": "Seven anion vacancies' levels were 0.2 eV from measured ones on average."}, "notes": ["Charges from +2 to 0 were calculated, in a supercell of 48 atoms whose images lie 11.0 Å apart. There, at one mean-value k-point, away from Γ, VASP relaxed six defect structures with PBEsol, and then, with r²SCAN+rVV10, the best at each charge that the defect held. A relaxation stops, often at its first step in the second functional, once it is predicted to gain under 4 meV more in the first or 8 meV in the second, and that gain is counted. One that runs out of steps may have up to 50 meV left. The size correction (after Kumagai and Oba) uses a static permittivity of 5.5 to 10.8 by axis.", "The remaining notes are on the crystal's structure and ground state.", "The gap in r²SCAN+rVV10 is typically 20 to 30% too narrow, by our tests."], "caution": "Some of these results are doubtful; see the notes after them.", "values": {"host_band_gap_eV": 2.59, "stable_charges": [1, 0], "further_charges_may_be_stable": true, "transition_levels": [{"charges": "+1/0", "above_valence_band_eV": 1.01, "below_conduction_band_eV": 1.58}]}, "structure": {"cell": {"a": 6.664, "b": 6.819, "c": 7.162, "alpha": 84.92, "beta": 88.39, "gamma": 80.21}, "sites": [["Y", "2i", 0.2122, 0.1963, 0.0662], ["P", "2i", 0.3076, 0.7704, 0.7986], ["Se", "2i", 0.0753, 0.0421, 0.7341], ["Se", "2i", 0.1225, 0.533, 0.7679], ["Se", "2i", 0.4276, 0.2614, 0.3846], ["S", "2i", 0.3949, 0.7772, 0.0727]], "relaxed_in": "r²SCAN+rVV10", "starting_structure": "a calculated one from the Open Quantum Materials Database"}, "ground_state": {"method": "r²SCAN+rVV10", "program": "our DFT code", "energy_above_hull_meV_per_atom": 15, "magnetic_order": "none"}, "notes_on_the_results": {"notes": ["VASP then ran DD-RSH-CAM on three of the defect's structures and on the perfect cell, with the atoms held. Those are the states that were stable in r²SCAN or might become so, and the hybrid hasn't tested any other charge. The valence-band top is the perfect cell's highest level, moved by r²SCAN's step from its k-point to the true top, and the gap of 2.6 eV is DD-RSH-CAM's by our DFT code. DD-RSH-CAM's share of exact exchange falls from 100% at short range to 18% at long range, which is the inverse of the crystal's electronic permittivity, and is half way between at 0.4 Å.", "As the Fermi level rises through the gap, the defect's charge goes from +1 to 0. (+1/0) lies 1.01 eV above the valence-band top and 1.58 eV below the conduction-band bottom. No negative state was found to be stable in the gap.", "Counting from the valence-band top, the study from r²SCAN+rVV10's energies, in HSE06's gap of 2.1 eV, has (+1/0) at 0.78 eV. That puts (+1/0) 1.37 eV below HSE06's conduction-band bottom.", "At a charge of +1, with one unpaired electron and 89% of the atoms' spin on one P and three Se, one Se atom nearby moves 3.6 Å, into the empty site, and then has 1 P at 2.23 Å and 2 Y at 2.95 to 3.02 Å. At a charge of 0, one Se atom nearby moves 1.3 Å towards the site, and then has 1 P at 2.25 Å and 2 Y at 2.77 to 2.85 Å.", "At a charge of +1, DD-RSH-CAM leaves a force of 0.7 eV/Å, net of any in the perfect cell, on an atom, so that state might gain up to some tenths of an eV by relaxing.", "No run was made at a negative charge, since the search stops where PBEsol shows no level of the defect's own for more electrons, so such a state isn't ruled out.", "At a charge of +1 it has in effect become Se on S's site beside a vacancy of Se. No barrier to that change was calculated, so a plain vacancy may persist, with other levels. Only the nearest neighbours are listed, so longer bonds may be left out.", "The remaining notes are on the crystal's structure and ground state.", "Another structure of this formula, one from OQMD in space group P-1 too but with its atoms arranged differently, lies 13 meV per atom below the crystal."]}, "run_times": {"this_property": ["Our DFT code, r²SCAN DFPT permittivity and Born charges with their ground state (12 atoms, 48 k-points, further k-points of its own for the field's response): 37 s on 16 vCPUs (AMD EPYC).", "Our DFT code, RPA@r²SCAN dielectric matrix at one q-point with its ground state (12 atoms, 2 k-points, 1,332 empty bands, 150 eV screening cutoff): 29 s on 16 vCPUs (AMD EPYC).", "Our DFT code, DD-RSH-CAM single point (12 atoms, 36 k-points): 2.9 min on 16 vCPUs (AMD EPYC).", "Our DFT code, DD-RSH-CAM's screened stand-in single point with band energies (12 atoms, 36 k-points, bands at 5 k-points): 5.9 min on 16 vCPUs (Intel Xeon).", "Our DFT code, r²SCAN single point (12 atoms, 36 k-points): 11 s on 4 vCPUs (AMD EPYC).", "Our DFT code, r²SCAN single point (12 atoms, 140 k-points): 12 s on 16 vCPUs (AMD EPYC).", "Our DFT code, r²SCAN single point with band energies, 2 runs (12 atoms, 36 k-points): 9 s (bands at 66 k-points) and 17 s (bands at 126 k-points) on 16 vCPUs (AMD EPYC).", "Our DFT code, r²SCAN single point with band energies, 3 runs (12 atoms): from 16 s (60 k-points, bands at 4 k-points) to 18 s (36 k-points, bands at 15 k-points) on 4 vCPUs (AMD EPYC), summing to 51 s.", "Our DFT code, HSE06 single point with band energies (12 atoms, 36 k-points, bands at 5 k-points): 3.5 min on 16 vCPUs (AMD EPYC).", "Our DFT code, r²SCAN DFPT Γ-point phonons, permittivity and Born charges with their ground state (12 atoms, 48 k-points, further k-points of its own for the field's response): 71 s on 16 vCPUs (Intel Xeon).", "pydefect, finite-size charge corrections, 8 runs: 2 to 3 s each on 4 vCPUs, summing to 18 s.", "Its runs, timed or not, include those on the perfect crystal, and the semilocal search for the defect's structures."]}}